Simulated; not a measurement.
{"formula": "MgSe2O5", "space_group": "Pbcn", "property": "Seebeck coefficient against doping and temperature", "of": {"carriers": "electrons"}, "method": {"name": "Boltzmann equation at a constant relaxation time, on r²SCAN's bands with spin–orbit coupling", "program": "The DFT code and BoltzTraP2 26.3.1", "known_error": "In our only tests with gaps over 1 eV in r²SCAN, on three oxides and TiCoSb, whose gaps reach 2.2 eV, it fell short of all 14 measured coefficients, typically by a third. Our checks add no k-points between the lines that a note describes, so a value can occasionally be off by several times what they show, above all where many bands cross near an edge, as in a supercell."}, "notes": ["Each mass is that of one parabolic band with as many electrons and the same conductivity or Seebeck coefficient.", "The values without an axis are for grains of all orientations side by side.", "While one sign of carrier conducts, the coefficient depends on how the relaxation time changes with energy, and not on its length. The second set of values has scattering in proportion to the density of states, which in doped crystals missed measurements by more, nearly always falling short, and sometimes had the wrong sign.", "The highest power factor is sought among the dopings of 10¹⁷ to 10²¹ per cm³ that give the coefficient the carriers' own sign, and leave the Fermi level within 0.5 eV of the gap.", "Doping only moves the Fermi level in the static crystal's bands, which is crude at 10²¹ per cm³. Phonon drag and polarons are left out, and whether the crystal can be so doped or so heated isn't calculated.", "The remaining notes are on the crystal's structure and ground state.", "The gap in r²SCAN is typically 20 to 30% too narrow, by our tests."], "structure": {"cell": {"a": 6.825, "b": 10.39, "c": 6.044}, "sites": [["Mg", "4c", 0, 0.0601, 0.25], ["Se", "8d", 0.1329, 0.3456, 0.0304], ["O", "4c", 0, 0.4315, 0.25], ["O", "8d", 0.1576, 0.0679, 0.5477], ["O", "8d", 0.1912, 0.2086, 0.1572]], "relaxed_in": "r²SCAN", "starting_structure": "a calculated one from the Materials Project"}, "values": {"net_doping_per_cm3": [1e+18, 1e+19, 1e+20, 1e+21], "seebeck_coefficient_microvolt_per_K": {"300 K": [-532, -335, -152, -31], "600 K": [-620, -422, -229, -72], "900 K": [-673, -475, -280, -111]}, "seebeck_coefficient_with_scattering_by_density_of_states_microvolt_per_K": {"300 K": [-485, -289, -112, 7], "600 K": [-566, -369, -177, -13], "900 K": [-613, -415, -220, -44]}, "seebeck_coefficient_by_axis_microvolt_per_K": {"a": {"300 K": [-538, -341, -159, -53], "600 K": [-634, -436, -244, -91], "900 K": [-691, -493, -298, -127]}, "b": {"300 K": [-530, -334, -151, -14], "600 K": [-613, -415, -222, -58], "900 K": [-664, -466, -270, -102]}, "c": {"300 K": [-530, -334, -151, -33], "600 K": [-619, -421, -228, -73], "900 K": [-672, -474, -279, -109]}}, "conductivity_over_relaxation_time_1e18_per_ohm_m_s": {"300 K": [0.022, 0.22, 2.1, 16], "600 K": [0.019, 0.19, 1.9, 14], "900 K": [0.016, 0.16, 1.6, 12]}, "conductivity_over_relaxation_time_by_axis_1e18_per_ohm_m_s": {"a": {"300 K": [0.011, 0.11, 1.1, 10], "600 K": [0.011, 0.11, 1.1, 9.4], "900 K": [0.0099, 0.099, 0.97, 8.4]}, "b": {"300 K": [0.023, 0.23, 2.3, 15], "600 K": [0.02, 0.2, 2.0, 13], "900 K": [0.017, 0.17, 1.6, 11]}, "c": {"300 K": [0.031, 0.3, 2.9, 21], "600 K": [0.027, 0.27, 2.6, 19], "900 K": [0.023, 0.23, 2.2, 17]}}, "fermi_level_above_the_conduction_band_bottom_eV": {"300 K": [-0.1, -0.03, 0.04, 0.23], "600 K": [-0.25, -0.13, 0.0, 0.21], "900 K": [-0.43, -0.25, -0.06, 0.18]}, "conductivity_mass_in_electron_masses": {"300 K": [1.3, 1.3, 1.3, 1.8], "600 K": [1.4, 1.4, 1.5, 2.1], "900 K": [1.7, 1.7, 1.8, 2.3]}, "seebeck_mass_in_electron_masses": {"300 K": [1.3, 1.3, 1.3, 1.0], "600 K": [1.3, 1.3, 1.3, 1.2], "900 K": [1.3, 1.3, 1.3, 1.4]}, "highest_power_factor_over_relaxation_time_1e10_W_per_m_K2_s": {"300 K": 4.9, "600 K": 11, "900 K": 17}, "doping_at_that_power_factor_per_cm3": {"300 K": 1e+20, "600 K": 3e+20, "900 K": 4e+20}, "seebeck_coefficient_at_that_power_factor_microvolt_per_K": {"300 K": -139, "600 K": -158, "900 K": -166}, "gap_of_these_bands_eV": 3.5}, "ground_state": {"method": "r²SCAN", "program": "dft", "energy_above_hull_meV_per_atom": 0, "magnetic_order": "none"}, "notes_on_the_results": {"notes": ["The bands have a gap of 3.50 eV, against a gap of 3.51 eV without spin–orbit coupling.", "Within 0.3 eV of their bottom, the conduction bands have minima at Γ (one valley).", "The sums count the calculated bands' states within 1.2 eV of the band edges, with BoltzTraP2's limit on the Fermi function's argument (fd._FD_XMAX) set to 60. For the second set, our script finds the mean squared velocity at each energy in bins of 0.005 meV, on up to eight randomly shifted k-meshes.", "BoltzTraP2 interpolated the bands from 226 k-points that symmetry leaves distinct, and misses further points near the edges by about 1 meV. The crystal's lattice planes lie up to 10.4 Å apart, so each k-point near a band edge was put on a line of 12 across the zone, at right angles to those planes. As a check, the sums were repeated with lines of half as many, and with a Fourier series that is smoother from one line to the next, each time with other random shifts. That changes the given tables of Seebeck coefficients and conductivities by 4% or less, with a coefficient's size taken as at least 86 μV/K and at most 500."]}, "run_times": {"this_property": ["r²SCAN+SOC single point with band energies, 3 runs (32 atoms, 24 k-points): from 37 s (bands at 24 k-points) to 71 s (bands at 53 k-points) on 16 vCPUs (AMD EPYC), summing to 3.0 min.", "r²SCAN+SOC single point with band energies (32 atoms, 24 k-points, bands at 108 k-points): 1.7 min on 16 vCPUs (Intel Xeon).", "BoltzTraP2, band interpolation and Boltzmann transport, 3 runs (32 atoms, 14 bands): from 10 s (226 irreducible k-points) to 13 s (158 irreducible k-points) on 4 vCPUs (AMD EPYC), summing to 34 s.", "BoltzTraP2, band interpolation and search for valleys (32 atoms, 14 bands, 124 irreducible k-points): 3 s on 4 vCPUs (AMD EPYC).", "Together these used 78 vCPU-minutes."]}}